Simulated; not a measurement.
{"formula": "Ba2Ag(BO3)2", "space_group": "C2/m", "property": "electronic permittivity and Born charges", "method": {"name": "HSE06 perturbation theory, with the ions held, on the structure from r²SCAN, in its magnetic order and averaged over that order's domains", "program": "dft", "known_error": "In our tests of HSE06 on 15 magnetic insulators, beside four in which it gave no value or didn't finish, the electronic permittivity was typically 6% from the measured one, and no crystal's mean error was much over 10%, except in two compounds of Eu, whose values were 20 and 51% too high, but no tested crystal had a moment on a 4d or 5d metal."}, "notes": ["The indices and the reflectance, at normal incidence, hold well below the gap and above the vibrations, and the polarisability is by Clausius and Mossotti's relation. A single permittivity is a mean over directions, and the single index and the reflectance follow from the mean electronic permittivity. The principal indices are listed lowest first, and the birefringence is their spread.", "Tensors have x along a and y in the plane of a and b, and a Born tensor is that of the atom at its site's listed position, with a row for each direction of the field. An element's sites are numbered in the structure's order.", "The structure's stability wasn't tested in HSE06.", "The remaining notes are on the crystal's structure and ground state.", "r²SCAN can choose the wrong magnetic order, or give one to a crystal that really has none."], "caution": "Some of these results are doubtful; see the notes after them.", "structure": {"cell": {"a": 10.589, "b": 5.175, "c": 6.362, "beta": 115.41}, "sites": [["Ag", "2a", 0, 0, 0], ["Ba", "4i", 0.1963, 0, 0.7003], ["B", "4i", 0.4809, 0, 0.2366], ["O", "4i", 0.3404, 0, 0.1605], ["O", "8j", 0.0594, 0.2729, 0.2813]], "relaxed_in": "r²SCAN", "starting_structure": "a calculated one from the Alexandria database"}, "values": {"electronic_permittivity": 4.15, "refractive_index": 2.04, "principal_refractive_indices": [1.765, 1.876, 2.411], "birefringence": 0.646, "reflectance_below_the_gap": 0.117, "electronic_polarisability_Å3_per_formula_unit": 19.3, "electronic_permittivity_tensor": [[3.12, 0, -0.05], [0, 5.82, 0], [-0.05, 0, 3.51]], "born_charges_e": [{"site": "Ag", "mean": 1.78, "tensor": [[0.79, 0, -0.21], [0, 2.55, 0], [-0.34, 0, 2.01]]}, {"site": "Ba", "mean": 2.73, "tensor": [[2.73, 0, 0.14], [0, 2.54, 0], [0.16, 0, 2.92]]}, {"site": "B", "mean": 2.26, "tensor": [[2.61, 0, 0.7], [0, 3.84, 0], [-0.09, 0, 0.32]]}, {"site": "O1", "mean": -1.94, "tensor": [[-2.33, 0, -0.5], [0, -2.0, 0], [-0.06, 0, -1.51]]}, {"site": "O2", "mean": -1.97, "tensor": [[-1.7, 0.31, -0.12], [0.56, -2.83, -0.2], [0.08, 0.04, -1.37]]}]}, "ground_state": {"method": "r²SCAN", "program": "dft", "energy_above_hull_meV_per_atom": 0, "magnetic_order": "antiferromagnetic"}, "notes_on_the_results": {"notes": ["Where the gap without exact exchange is narrow or closed, as it is here, HSE06's electronic permittivity can be far off.", "The remaining notes are on the crystal's structure and ground state.", "Without a U, the gap in r²SCAN of a compound with moments on an open d shell can be several times too narrow."]}, "run_times": {"this_property": ["HSE06 single point (22 atoms, 36 k-points, spin-polarised): 45 s on 16 vCPUs (AMD EPYC).", "HSE06 DFPT permittivity and Born charges with their ground state (22 atoms, 36 k-points, further k-points of its own for the field's response, spin-polarised): 12 min on 32 vCPUs (AMD EPYC).", "Together these used 6.3 vCPU-hours."]}}